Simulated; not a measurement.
{"material": "amorphous SiO₂/largely crystalline HfO₂ with an oxide layer of 75% Al and 25% Te", "family": "dipole layers between amorphous silica and largely crystalline hafnia", "design": {"dopant": "Al", "codopant": "Te", "share": 25}, "added_cations_1e14_per_cm2": {"Al": 5.44, "Te": 1.81}, "method": "Learned potentials made this structure. NEP89 quenched the two films, and PET-MAD relaxed them, and then, with every mass set to 25 u, melted the middle of the stack at 5000 K, held it at 3200 K for 4.5 ps, cooled it to 1400 K in 9 ps and then to 100 K, and relaxed it. r²SCAN at 500 eV (PAW, Γ point, dipole correction) then relaxed it for up to 12 steps, towards 0.12 eV/Å. Atoms tagged 0 stayed where the potentials put them, and those tagged 2 moved as one body. The undoped stacks' and crystalline oxides' values were calculated beforehand in the DFT code, with the same PAW files. A threshold shift is the vacuum step of a blank, which is the same stack with a layer of HfO₂, less this stack's.", "check_against_measurements": "This method missed its check: for six elements, differences between mean shifts were 0.32 V off, where 0.25 was allowed and predicting no change gives 0.44. That supports a large change's direction, and not its size. The other quantities are unchecked. Measured with Al alone, in other stacks: +40 mV for each 10¹⁴/cm² (Suarez-Segovia et al., IEEE Electron Device Letters), and +0.12 V for 0.56 nm of its oxide (Zheng et al., IEEE Transactions on Electron Devices, 2022). No measured shift was compared for Te.", "limits": "There is no silicon channel, gate metal or fixed charge, and the layer was put at the interface by hand. The potentials have no explicit long-range electrostatics. PET-MAD's energies favour large dipoles more than r²SCAN's do, so it probably exaggerates differences between layers. The slab's free faces can set its gap. The melt's height is fixed by an assumed volume for each oxide, which the added thickness mostly repeats.", "note": "This is one small glass. Its step scatters from glass to glass by 0.6 to 1.2 V, depending on the layer, so only the mean of many is a prediction. A state's shares are as the DFT code divides it among the atoms, and another division would give other shares.", "zero_of_the_shifts": "The blank only adds HfO₂ to HfO₂, which should shift nothing, yet its vacuum step lies 0.26 ± 0.05 V from that of the stack with no layer, for an unknown cause. So the zero of these shifts is unsure by about that much, and those from the blank were mostly more negative than the measured ones. This layer's mean shift is negative from the blank and positive from the stack with no layer, so the calculation doesn't show which way it moves a threshold.", "threshold_shift_of_all_cells_V": {"mean": -0.056, "standard_error": 0.079, "cells": 127, "mean_from_the_stack_with_no_layer": 0.21}, "r2SCAN": {"vacuum_step_hafnia_less_silica_eV": -0.763, "slab_gap_eV": 2.607, "highest_filled_state_shares": {"O": 0.95, "Si": 0.0, "Hf": 0.04, "Al": 0.01, "Te": 0.0}, "lowest_empty_state_shares": {"O": 0.43, "Si": 0.01, "Hf": 0.01, "Al": 0.02, "Te": 0.53}, "threshold_shift_V": -0.66, "largest_force_left_eV_per_angstrom": 0.103, "dopants": {"Al": {"effective_coordination_number": 4.35, "oxygen_bond_angstrom": 1.796, "share_of_its_oxygens_on_Si": 0.3, "share_of_its_oxygens_on_Hf": 0.74}, "Te": {"effective_coordination_number": 2.73, "oxygen_bond_angstrom": 1.875, "share_of_its_oxygens_on_Si": 0.33, "share_of_its_oxygens_on_Hf": 0.5}}, "Si_O_Si_bridges": 43, "oxygens_on_one_Si": 10, "O_O_bonds": 0}, "structure_from_the_learned_potentials": {"cell_angstrom": [10.5, 10.5, 29.0], "elements": "O O Si O O O O O O Si Si O Si Si Si O O O Si O O O Si O O O Si Si O O Si O O O Si O Si O O Si O O O O O Si O Si O Si Si O O Si Si Si O O O O O Si O O O O Si Si O O O O Hf Hf O Hf O O Hf O Hf O O Hf Hf O Hf O Hf O O O O O O Hf O O O O O Hf O Hf O O Hf Hf O O Hf O O O O O O O O O Hf O O O O Hf O O Hf Hf Hf O O Hf O Hf Hf O O O O O Hf O Al O Al O O O Te Al O Al O Al O O O Te O O Al O O", "tags": "100001000111110101000100000111101001000111011101100111001001000100101010111212121111222121222211111122111121212122212122121122121111222222221122111111111111111111111", "positions_angstrom": [[3.29, 2.858, 10.696], [2.27, 1.735, 8.459], [4.449, 5.534, 6.261], [8.019, 7.15, 5.268], [8.524, 3.012, 6.493], [10.18, 5.19, 10.516], [5.318, 6.712, 5.52], [0.569, 9.319, 8.708], [6.514, 10.289, 7.759], [2.091, 2.009, 10.022], [1.963, 8.265, 11.593], [5.559, 4.469, 10.253], [0.551, 1.503, 16.514], [1.126, 0.285, 12.225], [6.81, 8.898, 8.576], [8.366, 1.658, 13.944], [5.598, 1.404, 5.896], [8.314, 9.036, 9.207], [6.651, 0.181, 6.16], [6.735, 7.722, 7.466], [9.37, 0.597, 7.912], [5.649, 0.026, 13.092], [8.494, 4.187, 7.606], [1.124, 5.967, 8.384], [9.398, 8.479, 6.959], [2.342, 7.92, 7.237], [1.857, 1.486, 6.871], [9.856, 3.602, 10.25], [5.032, 0.376, 10.58], [2.266, 7.688, 13.182], [8.748, 1.637, 12.373], [7.057, 4.287, 8.306], [3.714, 3.922, 15.821], [2.818, 5.676, 6.167], [5.484, 4.293, 8.65], [2.161, 3.46, 13.13], [4.62, 2.615, 6.393], [8.17, 0.663, 5.724], [8.886, 5.684, 7.189], [4.282, 9.553, 10.022], [0.736, 9.25, 11.892], [6.83, 4.712, 12.801], [1.88, 10.378, 6.639], [3.44, 8.75, 11.187], [0.755, 2.833, 10.336], [1.085, 5.826, 10.007], [4.791, 5.529, 7.856], [2.937, 3.982, 11.82], [5.554, 8.626, 9.571], [1.972, 9.331, 7.872], [1.638, 6.504, 6.917], [8.858, 3.006, 11.384], [10.273, 1.092, 12.345], [5.713, 4.037, 11.814], [9.27, 1.555, 6.589], [6.573, 7.714, 5.846], [1.258, 7.32, 10.543], [0.367, 1.914, 6.312], [4.869, 4.063, 5.661], [7.656, 0.72, 11.547], [4.868, 2.918, 7.995], [9.285, 6.987, 6.307], [3.149, 9.836, 8.864], [5.818, 2.45, 11.958], [9.59, 3.572, 8.634], [6.321, 9.27, 5.374], [6.036, 0.853, 11.792], [9.541, 9.507, 8.215], [1.986, 0.687, 10.915], [3.066, 2.214, 6.074], [2.236, 5.131, 10.914], [0.346, 6.641, 5.916], [4.626, 4.282, 19.613], [8.393, 4.792, 19.465], [10.135, 8.793, 19.686], [3.059, 0.792, 22.194], [4.784, 8.946, 18.722], [8.308, 9.883, 21.716], [5.679, 7.142, 18.309], [6.557, 7.478, 23.729], [8.262, 7.25, 16.543], [4.121, 0.534, 17.379], [1.879, 8.674, 18.591], [3.302, 9.128, 17.158], [10.058, 6.039, 22.206], [3.054, 4.665, 23.679], [8.312, 3.374, 23.302], [8.521, 9.232, 15.674], [4.81, 8.626, 23.3], [4.934, 5.176, 17.898], [1.31, 7.155, 21.913], [4.807, 1.91, 21.909], [4.809, 7.157, 21.911], [3.056, 9.915, 23.662], [10.114, 7.925, 17.195], [8.287, 9.71, 19.519], [1.169, 0.815, 17.845], [7.47, 8.158, 18.565], [9.611, 2.21, 16.888], [1.305, 5.985, 18.101], [10.057, 7.477, 23.728], [3.059, 6.038, 22.206], [6.484, 3.688, 15.695], [2.972, 5.375, 17.064], [6.639, 0.392, 20.1], [10.191, 3.465, 19.283], [6.558, 6.042, 22.203], [4.802, 0.438, 19.303], [10.062, 2.225, 23.722], [8.136, 5.932, 14.907], [8.309, 8.629, 23.3], [2.971, 0.621, 20.096], [8.314, 4.634, 21.723], [1.313, 1.909, 21.904], [1.304, 9.881, 21.715], [7.725, 3.052, 19.014], [6.561, 9.921, 23.672], [2.773, 3.837, 18.505], [4.814, 9.882, 21.716], [10.063, 4.667, 23.68], [1.134, 10.276, 19.559], [3.058, 2.222, 23.729], [6.404, 5.7, 19.938], [10.184, 6.052, 20.021], [4.804, 4.631, 21.723], [4.808, 3.374, 23.304], [6.285, 7.147, 16.457], [6.559, 4.668, 23.674], [5.054, 2.479, 16.594], [8.342, 0.738, 15.812], [1.259, 4.632, 19.607], [5.06, 2.469, 18.72], [8.307, 7.158, 21.911], [10.06, 0.79, 22.196], [6.558, 2.228, 23.725], [1.309, 8.625, 23.3], [6.558, 0.792, 22.197], [3.061, 7.475, 23.732], [10.058, 9.919, 23.671], [8.31, 1.909, 21.909], [3.785, 7.203, 17.139], [3.144, 5.632, 20.17], [1.311, 3.374, 23.302], [1.309, 4.63, 21.721], [9.139, 2.042, 18.689], [4.114, 1.724, 14.858], [10.43, 8.99, 15.807], [1.744, 8.912, 15.771], [4.312, 4.573, 12.45], [9.876, 0.836, 20.003], [6.395, 5.282, 14.666], [0.399, 7.451, 18.715], [10.251, 7.695, 14.503], [5.11, 0.281, 14.687], [1.46, 2.484, 15.697], [2.778, 2.864, 14.677], [2.119, 0.163, 13.489], [8.41, 5.718, 17.769], [10.455, 0.274, 15.588], [0.835, 6.333, 13.898], [4.151, 9.368, 15.134], [6.305, 0.92, 15.871], [2.626, 9.219, 14.304], [8.351, 0.445, 17.965], [1.832, 5.82, 15.334]]}, "structure_after_r2SCAN": {"cell_angstrom": [10.5, 10.5, 29.0], "elements": "O O Si O O O O O O Si Si O Si Si Si O O O Si O O O Si O O O Si Si O O Si O O O Si O Si O O Si O O O O O Si O Si O Si Si O O Si Si Si O O O O O Si O O O O Si Si O O O O Hf Hf O Hf O O Hf O Hf O O Hf Hf O Hf O Hf O O O O O O Hf O O O O O Hf O Hf O O Hf Hf O O Hf O O O O O O O O O Hf O O O O Hf O O Hf Hf Hf O O Hf O Hf Hf O O O O O Hf O Al O Al O O O Te Al O Al O Al O O O Te O O Al O O", "tags": "100001000111110101000100000111101001000111011101100111001001000100101010111212121111222121222211111122111121212122212122121122121111222222221122111111111111111111111", "positions_angstrom": [[3.231, 2.878, 10.718], [2.27, 1.735, 8.459], [4.449, 5.534, 6.261], [8.019, 7.15, 5.268], [8.524, 3.012, 6.493], [10.152, 5.253, 10.512], [5.318, 6.712, 5.52], [0.569, 9.319, 8.708], [6.514, 10.289, 7.759], [2.036, 2.062, 10.006], [1.838, 8.381, 11.541], [5.503, 4.543, 10.235], [0.149, 1.868, 16.336], [0.895, 0.37, 12.112], [6.81, 8.898, 8.576], [8.095, 1.974, 13.796], [5.598, 1.404, 5.896], [8.315, 9.03, 9.202], [6.651, 0.181, 6.16], [6.735, 7.722, 7.466], [9.37, 0.597, 7.912], [5.428, 0.215, 13.132], [8.494, 4.187, 7.606], [1.124, 5.967, 8.384], [9.398, 8.479, 6.959], [2.342, 7.92, 7.237], [1.857, 1.486, 6.871], [9.823, 3.674, 10.236], [4.915, 0.428, 10.585], [2.005, 7.857, 13.157], [8.545, 1.776, 12.274], [7.057, 4.287, 8.306], [3.306, 4.289, 15.731], [2.818, 5.676, 6.167], [5.484, 4.293, 8.65], [1.896, 3.74, 12.992], [4.62, 2.615, 6.393], [8.17, 0.663, 5.724], [8.886, 5.684, 7.189], [4.252, 9.566, 10.035], [0.558, 9.336, 11.735], [6.693, 4.889, 12.772], [1.88, 10.378, 6.639], [3.355, 8.792, 11.183], [0.728, 2.925, 10.337], [1.054, 5.886, 9.987], [4.791, 5.529, 7.856], [2.838, 4.085, 11.748], [5.556, 8.668, 9.596], [1.972, 9.331, 7.872], [1.638, 6.504, 6.917], [8.725, 3.108, 11.271], [10.038, 1.158, 12.251], [5.62, 4.136, 11.8], [9.27, 1.555, 6.589], [6.573, 7.714, 5.846], [1.164, 7.37, 10.536], [0.367, 1.914, 6.312], [4.869, 4.063, 5.661], [7.482, 0.783, 11.505], [4.868, 2.918, 7.995], [9.285, 6.987, 6.307], [3.149, 9.836, 8.864], [5.73, 2.558, 11.929], [9.59, 3.572, 8.634], [6.321, 9.27, 5.374], [5.88, 0.954, 11.801], [9.541, 9.507, 8.215], [1.818, 0.726, 10.836], [3.066, 2.214, 6.074], [2.297, 5.215, 10.735], [0.346, 6.641, 5.916], [4.1, 4.759, 19.463], [7.877, 5.255, 19.295], [9.597, 9.282, 19.498], [2.539, 1.337, 22.01], [4.264, 9.395, 18.618], [7.788, 10.429, 21.531], [5.168, 7.596, 18.143], [6.037, 8.024, 23.544], [7.74, 7.734, 16.399], [3.694, 0.975, 17.239], [1.374, 9.091, 18.514], [2.795, 9.578, 17.095], [9.538, 6.584, 22.021], [2.534, 5.21, 23.494], [7.792, 3.92, 23.117], [8.079, 9.632, 15.451], [4.29, 9.172, 23.115], [4.44, 5.627, 17.753], [0.79, 7.701, 21.728], [4.287, 2.455, 21.724], [4.289, 7.703, 21.726], [2.536, 10.461, 23.478], [9.621, 8.361, 17.019], [7.768, 10.2, 19.352], [0.8, 1.165, 17.64], [6.942, 8.676, 18.368], [9.237, 2.612, 16.719], [0.808, 6.449, 17.917], [9.537, 8.023, 23.544], [2.539, 6.584, 22.021], [6.126, 4.074, 15.579], [2.486, 5.801, 16.92], [6.142, 0.908, 19.917], [9.674, 3.96, 19.123], [6.038, 6.587, 22.018], [4.291, 0.9, 19.18], [9.542, 2.77, 23.537], [7.749, 6.356, 14.811], [7.789, 9.174, 23.116], [2.445, 1.122, 19.922], [7.794, 5.179, 21.538], [0.793, 2.454, 21.719], [0.784, 10.426, 21.53], [7.234, 3.53, 18.75], [6.041, 10.466, 23.487], [2.26, 4.298, 18.376], [4.294, 10.427, 21.532], [9.543, 5.213, 23.495], [0.62, 10.731, 19.408], [2.538, 2.767, 23.544], [5.896, 6.195, 19.773], [9.678, 6.568, 19.835], [4.284, 5.177, 21.538], [4.288, 3.92, 23.119], [5.774, 7.573, 16.286], [6.039, 5.213, 23.489], [4.662, 2.882, 16.49], [7.928, 1.117, 15.671], [0.742, 5.132, 19.436], [4.551, 2.936, 18.595], [7.787, 7.703, 21.726], [9.54, 1.335, 22.011], [6.038, 2.773, 23.54], [0.789, 9.17, 23.115], [6.038, 1.338, 22.012], [2.541, 8.021, 23.547], [9.538, 10.464, 23.486], [7.79, 2.454, 21.724], [3.271, 7.644, 17.024], [2.63, 6.147, 19.981], [0.791, 3.919, 23.117], [0.789, 5.175, 21.536], [8.668, 2.527, 18.489], [3.764, 2.089, 14.715], [10.001, 9.355, 15.604], [1.307, 9.219, 15.664], [4.203, 4.633, 12.428], [9.391, 1.348, 19.811], [6.07, 5.614, 14.509], [-0.119, 7.912, 18.558], [9.888, 8.1, 14.259], [4.718, 0.613, 14.64], [1.056, 2.829, 15.496], [2.429, 3.215, 14.578], [1.851, 0.308, 13.39], [7.89, 6.216, 17.639], [10.043, 0.631, 15.442], [0.375, 6.653, 13.744], [3.766, 9.711, 15.122], [5.911, 1.321, 15.775], [2.3, 9.398, 14.261], [7.898, 0.91, 17.79], [1.303, 6.112, 15.201]]}, "run_times": ["melt and quench of 2 cells with the learned potential PET-MAD, 64 runs (165 atoms): 1,908 to 4,987 s each on 4 vCPUs (AMD EPYC, Intel Xeon).", "r²SCAN relaxation, 128 runs (165 atoms): 108 to 736 s each on 16 vCPUs (AMD EPYC, Intel Xeon).", "HSE06 single point, 4 runs (165 atoms): 373 to 729 s each on 16 vCPUs (AMD EPYC, Intel Xeon)."]}